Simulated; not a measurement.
{"formula": "Hf3TiZn8", "space_group": "P3m1", "property": "relaxed structure and formation energy", "method": {"name": "r²SCAN", "program": "dft", "known_error": "On alloys and other crystals with few anions or none in our tests, it missed measured formation enthalpies by 0.05 eV per atom and volumes by 1.5% on average. Its competing phases and elements may have used any of our builds. Put on one zero, their energies agreed within 0.13 meV per atom in nine of ten, but about one magnetic run in fifty ended in another state."}, "notes": ["A learned potential took the relaxation's first steps, and DFT finished it. No distortion of lower symmetry was looked for, except any that an order of spins or orbitals brings, so the crystal may be unstable against one.", "The values with spin–orbit coupling rest on a further run, with no atom moved and the spins started along c. All the others leave it out.", "The hull is built from a list of measured and predicted phases of these elements, in the same method. Most of those were relaxed by a learned potential and then loosely by DFT, which in a few left the potential's cell as it was.", "In our tests the cohesive energies of 22 transition metals missed by 0.4 eV per atom on average, and a compound carries its elements' errors in proportion.", "The states at the Fermi level are averaged over about 0.1 eV.", "A label such as Hf1 counts that element's sites, in the structure's order.", "The formation energy is relative to hcp Hf, ω-Ti (lower in r²SCAN than its usual form) and hcp Zn.", "Our list of phases has no other structure of this formula, so none was compared.", "r²SCAN can give a metal moments that are too large, or that the real one lacks, and can choose the wrong order."], "caution": "Some of these results are doubtful; see the notes after them.", "values": {"formation_energy_eV_per_atom": -0.291, "energy_above_hull_meV_per_atom": 0, "cohesive_energy_eV_per_atom": 3.25, "band_gap_eV": 0.0, "states_at_fermi_level_per_eV_per_atom": 0.34, "unenhanced_sommerfeld_coefficient_mJ_per_K2_per_mol_of_atoms": 0.79, "density_g_per_cm3": 9.69, "volume_Å3_per_atom": 15.8, "magnetic_order": "antiferromagnetic", "kind_of_order_is_decided_in_this_method": false, "net_moment_μB_per_formula_unit": 0.0, "formation_energy_with_spin_orbit_eV_per_atom": -0.29, "band_gap_with_spin_orbit_eV": 0.0, "states_at_fermi_level_with_spin_orbit_per_eV_per_atom": 0.34, "dimensions_of_bonding": 3, "is_polar": true, "nearest_neighbours_Å": {"Zn–Zn": 2.49, "Hf–Zn": 2.95, "Ti–Zn": 2.97}, "neighbours": {"Hf1": "12 Zn (3 at 2.95, 6 at 3.00 and 3 at 3.01 Å), 1 Hf at 3.08 Å and 3 Ti at 3.15 Å", "Hf2": "12 Zn (6 at 2.99, 3 at 3.01 and 3 at 3.02 Å) and 4 Hf (1 at 3.08 and 3 at 3.19 Å)", "Hf3": "12 Zn (6 at 2.96, 3 at 3.03 and 3 at 3.04 Å), 1 Ti at 3.00 Å and 3 Hf at 3.19 Å", "Ti": "12 Zn (3 at 2.97, 6 at 2.99 and 3 at 3.02 Å) and 4 Hf (1 at 3.00 and 3 at 3.15 Å)", "Zn1": "6 Zn (3 at 2.57 and 3 at 2.59 Å) and 6 Hf (3 at 3.02 and 3 at 3.03 Å) [icosahedron]", "Zn2": "6 Zn (3 at 2.56 and 3 at 2.57 Å), 3 Hf at 3.01 Å and 3 Ti at 3.02 Å [icosahedron]", "Zn3": "6 Zn at 2.49 to 2.65 Å, 1 Ti at 2.97 Å and 5 Hf (2 at 2.99, 2 at 3.00 and 1 at 3.04 Å) [icosahedron]", "Zn4": "6 Zn at 2.50 to 2.64 Å, 4 Hf (1 at 2.95, 2 at 2.96 and 1 at 3.01 Å) and 2 Ti at 2.99 Å [icosahedron]"}, "lowest_mixture_of_other_formulas": [{"formula": "HfZn2", "space_group": "Fd-3m", "share_of_atoms": 0.667, "formation_energy_eV_per_atom": -0.288, "structure_is_from": "the Materials Project"}, {"formula": "HfTi3Zn8", "space_group": "P3m1", "share_of_atoms": 0.333, "formation_energy_eV_per_atom": -0.294, "structure_is_from": "Alexandria"}], "energy_above_that_mixture_meV_per_atom": -1}, "structure": {"cell": {"a": 5.14, "c": 8.283}, "sites": [["Hf", "1a", 0, 0, 0], ["Hf", "1a", 0, 0, 0.3715], ["Hf", "1b", "1/3", "2/3", 0.5115], ["Ti", "1b", "1/3", "2/3", 0.8737], ["Zn", "1c", "2/3", "1/3", 0.4402], ["Zn", "1c", "2/3", "1/3", 0.9384], ["Zn", "3d", 0.4949, 0.5051, 0.1879], ["Zn", "3d", 0.8381, 0.1619, 0.6899]], "relaxed_in": "r²SCAN", "before_relaxation": {"source": "a calculated one from the Alexandria database", "space_group": "P3m1", "cell": {"a": 5.196, "c": 8.312}, "sites": [["Hf", "1a", 0, 0, 0], ["Hf", "1a", 0, 0, 0.3723], ["Hf", "1b", "1/3", "2/3", 0.5109], ["Ti", "1b", "1/3", "2/3", 0.8748], ["Zn", "1c", "2/3", "1/3", 0.4401], ["Zn", "1c", "2/3", "1/3", 0.9393], ["Zn", "3d", 0.4945, 0.5055, 0.1883], ["Zn", "3d", 0.8383, 0.1617, 0.6905]]}}, "notes_on_the_results": {"notes": ["The magnetic order is undecided, since the lowest states are too close to rank with confidence."]}, "run_times": {"relaxation_and_ground_state": ["The learned potential PET-MAD, first guess at the structure, which DFT may not use (12 atoms): 15 s on 4 vCPUs (AMD EPYC).", "r²SCAN single point, 7 runs (12 atoms): from 19 s (75 k-points, spin-polarised) to 52 s (288 k-points, spin-polarised, light settings) on 4 vCPUs, summing to 4.5 min.", "r²SCAN single point, 13 runs (spin-polarised): from 16 s to 2.0 min (both of those: 24 atoms, 144 k-points, light settings) on 16 vCPUs (AMD EPYC), summing to 12 min.", "r²SCAN relaxation, 2 runs (spin-polarised): 23 s (12 atoms, 243 k-points, 5 steps) and 34 s (24 atoms, 144 k-points, 4 steps) on 16 vCPUs (AMD EPYC).", "r²SCAN single point (24 atoms, 144 k-points, spin-polarised, light settings): 8.7 min on 16 vCPUs (AMD EPYC).", "r²SCAN single point with band energies (24 atoms, 288 k-points, bands at 95 k-points, spin-polarised): 88 s on 16 vCPUs (AMD EPYC).", "r²SCAN single point with density of states (24 atoms, 72 k-points, 576-point k-mesh for the density of states, spin-polarised): 53 s on 16 vCPUs (AMD EPYC).", "r²SCAN+SOC single point with density of states (24 atoms, 72 k-points, 576-point k-mesh for the density of states): 2.2 min on 16 vCPUs (AMD EPYC).", "Together these used 7.4 vCPU-hours."]}}